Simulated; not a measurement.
{"formula": "CsPuO2(CO3)", "space_group": "P6_3/mmc", "property": "magnetic ground state among collinear orders", "method": {"name": "r²SCAN+U (U = 1 eV on Pu)", "program": "dft", "known_error": "Our tests don't give its error for the magnetic order of a compound of Np or Pu, and it can choose the wrong order, or give one to a crystal that really has none."}, "notes": ["The moments are spins alone, and a site's is that within a sphere whose radius is about 0.4 of its atom's shortest bond.", "A label such as O1 counts that element's sites, in the structure's order.", "The values with spin–orbit coupling rest on a further run, with no atom moved and the spins started along c. All the others leave it out. A small change in an actinide's spin doesn't show that the coupling matters little.", "The moments on plutonium are the spins alone, without the orbital moment, which opposes the spin and is usually as large or larger. The real moments on plutonium, and their order, may be quite different, or they may vanish.", "With spin–orbit coupling a gap in r²SCAN+U is usually too narrow, so it needn't be nearer the real one than the gap without.", "The nearest spins form triangles, whose three spins can't all be opposed. So a non-collinear order, which this search leaves out, may be lower."], "caution": "Some of these results are doubtful; see the notes after them.", "values": {"magnetic_order": "antiferromagnetic", "kind_of_order_is_decided_in_this_method": true, "net_moment_μB_per_formula_unit": 0.0, "site_moments_μB": {"Pu": [2.45, -2.45], "O1": [0.13, -0.13]}, "with_spin_orbit": {"sizes_of_spin_moments_μB": {"Pu": 2.35}}, "without_it_on_the_same_k_points": {"sizes_of_spin_moments_μB": {"Pu": 2.45}}, "list_of_orders": [{"order": "the ground state's order (spins opposed in 2/3 of the Pu–Pu pairs at 5.12 Å and 1/3 at 6.68 Å)", "energy_meV_per_magnetic_atom": -0.7}, {"order": "spins opposed in 2/3 of the Pu–Pu pairs at 5.12 Å and 2/3 at 6.68 Å", "energy_meV_per_magnetic_atom": -0.7}, {"order": "spins opposed in 2/3 of the Pu–Pu pairs at 5.12 Å and half at 6.68 Å", "energy_meV_per_magnetic_atom": -0.7}, {"order": "spins opposed in none of the Pu–Pu pairs at 5.12 Å and all at 6.68 Å", "energy_meV_per_magnetic_atom": -0.1}, {"order": "parallel spins", "energy_meV_per_magnetic_atom": 0}]}, "structure": {"cell": {"a": 5.12, "c": 11.977}, "sites": [["Cs", "2a", 0, 0, 0], ["Pu", "2c", "1/3", "2/3", 0.25], ["C", "2d", "1/3", "2/3", 0.75], ["O", "4f", "1/3", "2/3", 0.0995], ["O", "6h", 0.8115, 0.623, 0.25]], "relaxed_in": "r²SCAN+U (U = 1 eV on Pu)", "starting_structure": "a calculated one, made by putting other elements into a structure from the Materials Project or the Crystallography Open Database and relaxing it with the learned potential PET-OMat"}, "ground_state": {"method": "r²SCAN+U", "program": "dft", "energy_above_hull_meV_per_atom": 0}, "notes_on_the_results": {"notes": ["By their coarse meshes of k-points, the list's energies can be several meV off.", "The lowest orders that were compared lie within 1 meV per magnetic atom of each other, so in this method the crystal would order only below about 10 K, if at all, unless other pairs of spins couple more strongly.", "Spins are opposed in 2/3 of the Pu–Pu pairs at 5.12 Å and in 1/3 at 6.68 Å. The spins form (100) layers 1.5 to 3.0 Å apart, two up and two down.", "This is the lowest state found from seven collinear starts. The list's distances and energies, per Pu, are from rougher runs with fewer k-points, on the structure relaxed from parallel spins. With the full k-points, and relaxed only where that promised a gain, this state lies 0.7 meV per Pu below parallel spins. Relaxing this order promised next to no gain, so its structure is the one to which the parallel start relaxed. The list leaves out further states, from −0.1 up.", "The electrons with a U may settle in several states, and this is the lowest that a search found in this cell."]}}